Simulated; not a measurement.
{"formula": "Sr4Se3S", "space_group": "R-3m", "property": "dielectric response", "method": {"name": "r²SCAN perturbation theory for the field, and r²SCAN+rVV10 finite displacements for the vibrations, at 0 K", "program": "dft", "known_error": "In our tests against measurements, in r²SCAN, electronic permittivities of main-group and closed-shell compounds were typically 4% too high (65 crystals), and static ones under 20 were 4% off (85, mostly measured at room temperature)."}, "notes": ["The indices and the reflectance, at normal incidence, hold well below the gap and above the vibrations, and the polarisability is by Clausius and Mossotti's relation. A single permittivity is a mean over directions, and the single index and the reflectance follow from the mean electronic permittivity. The principal indices are listed lowest first, and the birefringence is their spread.", "Tensors have x along a and y in the plane of a and b, and a Born tensor is that of the atom at its site's listed position, with a row for each direction of the field. An element's sites are numbered in the structure's order.", "The listed frequencies are harmonic, at Γ and transverse, with each degenerate set given once. Stability away from Γ wasn't calculated.", "The remaining notes are on the crystal's structure and ground state.", "The gap in r²SCAN+rVV10 is typically 20 to 30% too narrow, by our tests."], "structure": {"cell": {"a": 4.373, "c": 42.869}, "sites": [["Sr", "6c", 0, 0, 0.127], ["Sr", "6c", 0, 0, 0.3757], ["Se", "3a", 0, 0, 0], ["Se", "6c", 0, 0, 0.2486], ["S", "3b", 0, 0, 0.5]], "relaxed_in": "r²SCAN+rVV10", "starting_structure": "a calculated one from the Materials Project"}, "values": {"static_permittivity": 10.2, "electronic_permittivity": 4.62, "ionic_permittivity": 5.56, "refractive_index": 2.15, "principal_refractive_indices": [2.147, 2.151, 2.151], "birefringence": 0.003, "reflectance_below_the_gap": 0.133, "electronic_polarisability_Å3_per_formula_unit": 30.9, "static_permittivity_tensor": [[10.2, 0, 0], [0, 10.2, 0], [0, 0, 10.2]], "electronic_permittivity_tensor": [[4.63, 0, 0], [0, 4.63, 0], [0, 0, 4.61]], "born_charges_e": [{"site": "Sr1", "mean": 2.38, "tensor": [[2.36, 0, 0], [0, 2.36, 0], [0, 0, 2.4]]}, {"site": "Sr2", "mean": 2.32, "tensor": [[2.33, 0, 0], [0, 2.33, 0], [0, 0, 2.3]]}, {"site": "Se1", "mean": -2.32, "tensor": [[-2.33, 0, 0], [0, -2.33, 0], [0, 0, -2.3]]}, {"site": "Se2", "mean": -2.31, "tensor": [[-2.32, 0, 0], [0, -2.32, 0], [0, 0, -2.31]]}, {"site": "S", "mean": -2.45, "tensor": [[-2.43, 0, 0], [0, -2.43, 0], [0, 0, -2.49]]}], "infrared_active_frequencies_cm-1": [69, 100, 125, 142, 146, 170, 182, 245], "permittivity_that_each_adds": [0.01, 0.03, 0.14, 2.39, 1.52, 0.19, 1.16, 0.11], "other_optical_frequencies_cm-1": [65, 93, 105, 137, 173, 201], "highest_polar_longitudinal_frequency_cm-1": 263}, "ground_state": {"method": "r²SCAN+rVV10", "program": "dft", "energy_above_hull_meV_per_atom": 4, "magnetic_order": "none"}, "notes_on_the_results": {"notes": ["Of the 5.56 that the ions add to the mean permittivity, 2.39 comes from the vibration at 142 cm⁻¹ (kinetic energy 55% Se and 45% Sr), 1.52 from that at 146 cm⁻¹ (59% Se and 39% Sr) and 1.16 from that at 182 cm⁻¹ (84% S and 16% Sr). The lowest vibration that adds 0.1 or more is at 125 cm⁻¹ (84% Se and 13% Sr), and adds 0.14. The polar vibrations' mean frequency, weighted by what each adds and taken over inverse squares, is 151 cm⁻¹.", "The lowest optical vibration's kinetic energy is 58% Sr and 42% Se, and the highest one's 71% S and 23% Sr.", "The structure's symmetry forbids piezoelectricity."]}, "run_times": {"this_property": ["r²SCAN+rVV10 finite-difference Γ-point phonons with their ground state (8 atoms, 49 k-points): 14 s on 16 vCPUs (AMD EPYC).", "r²SCAN DFPT permittivity and Born charges with their ground state (8 atoms, 49 k-points, further k-points of its own for the field's response): 29 s on 4 vCPUs (Intel Xeon 6975P-C).", "Together these used 5.7 vCPU-minutes."]}}